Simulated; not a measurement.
{"formula": "NaBiCd2O4", "space_group": "I-4m2", "property": "electric field gradients and quadrupole couplings", "method": {"name": "r²SCAN", "program": "dft", "known_error": "In our tests on 74 crystals, 83 quadrupole couplings of various elements lay typically 10% from the measured ones, and within 25% four times in five, though small ones can be far off."}, "notes": ["The gradients are for atoms at rest. Vzz is the tensor's principal value of largest size. A coupling is the size of eQVzz/h, for the isotope's tabulated quadrupole moment Q (Stone, IAEA, INDC(NDS)-0833, 2021, and for Bi arXiv:2503.19488). A site's number counts its element's sites in the structure's order. The gradients are calculated with harder PAW data than usual, which can change the gradients at elements other than Bi by about a tenth.", "Spin–orbit coupling is left out, which can move the gradients at and beside Bi. In our tests it moved some heavy elements' by next to nothing, and Bi's in Bi₂Se₃ by over half.", "The remaining notes are on the crystal's structure and ground state.", "The ground state's two gaps alone don't show whether spin–orbit coupling has inverted the bands.", "The gap of an oxide of Zn, Cd, In or tetravalent Sn in r²SCAN is often half the real one.", "With spin–orbit coupling a gap in r²SCAN is usually too narrow, unless the bands are inverted, so it needn't be nearer the real one than the gap without."], "values": {"sites": {"Na": {"Vzz_1e21_V_per_m2": 0.52, "asymmetry": 0.0, "isotope": "23Na", "quadrupole_coupling_size_MHz": 1.3, "highest_NQR_line_MHz": 0.652}, "Bi": {"Vzz_1e21_V_per_m2": -15.8, "asymmetry": 0.0, "Vzz_axis": "along c (towards a neighbouring O)", "isotope": "209Bi", "quadrupole_coupling_size_MHz": 161, "highest_NQR_line_MHz": 26.8}, "Cd1": {"Vzz_1e21_V_per_m2": -5.02, "asymmetry": 0.0}, "Cd2": {"Vzz_1e21_V_per_m2": -7.92, "asymmetry": 0.0}, "O1": {"Vzz_1e21_V_per_m2": -3.0, "asymmetry": 0.43, "isotope": "17O", "quadrupole_coupling_size_MHz": 1.86, "highest_NQR_line_MHz": 0.539}, "O2": {"Vzz_1e21_V_per_m2": -6.86, "asymmetry": 0.37, "isotope": "17O", "quadrupole_coupling_size_MHz": 4.24, "highest_NQR_line_MHz": 1.24}}}, "structure": {"cell": {"a": 4.823, "c": 9.34}, "sites": [["Na", "2a", 0, 0, 0], ["Bi", "2c", 0, 0.5, 0.25], ["Cd", "2b", 0, 0, 0.5], ["Cd", "2d", 0, 0.5, 0.75], ["O", "4e", 0, 0, 0.2559], ["O", "4f", 0, 0.5, 0.5026]], "relaxed_in": "r²SCAN", "starting_structure": "a calculated one from the Alexandria database"}, "ground_state": {"method": "r²SCAN", "program": "dft", "energy_above_hull_meV_per_atom": 58, "magnetic_order": "none"}, "notes_on_the_results": {"notes": ["By Löwdin's projections, Bi's p orbital along the axis of Vzz holds 0.60 electrons, and the two across it 0.59 each on average. These counts move charge from anions to cations, so they compare only between sites with like neighbours, and to about 0.03 electron. In our tests an imbalance of under 0.2 electron followed the gradient poorly."]}, "run_times": {"this_property": ["r²SCAN single point with electric field gradients (8 atoms, 400 k-points, 800 eV cutoff): 23 s on 4 vCPUs (Intel Xeon).", "r²SCAN single point (8 atoms, 400 k-points): 14 s on 4 vCPUs (Intel Xeon).", "Together these used 2.5 vCPU-minutes."]}}